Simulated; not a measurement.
{"formula": "Mg6MnPt5", "space_group": "Immm", "property": "plasma frequency and Fermi velocity", "method": {"name": "r²SCAN", "program": "The DFT code and BoltzTraP2 26.3.1", "known_error": "In our tests on 28 metals, its plasma frequencies missed the measured ones by 13% in the median and were mostly too high, most of all in the magnets Fe and FeSn, at 1.7 and 2.6 times the measured."}, "notes": ["BoltzTraP2 interpolated the bands from 1272 irreducible k-points. The sums over the Fermi surface are at 300 K, without spin–orbit coupling. The plasma frequency is Drude's, unscreened. All electrons are taken to have one mean free path λ, which isn't calculated. Correlations that make electrons heavier are left out.", "These are the figures of the magnetic order that is given, and can change much with that order.", "The remaining notes are on the crystal's structure and ground state.", "r²SCAN can give a metal moments that are too large, or that the real one lacks, and can choose the wrong order."], "values": {"plasma_frequency_eV": 5.38, "rms_fermi_velocity_1e5_m_per_s": 8.6, "resistivity_times_mean_free_path_1e-16_ohm_m2": 15.8, "lowest_plasma_frequency_eV": 4.42, "highest_plasma_frequency_eV": 6.35, "resistivity_times_mean_free_path_along_best_axis_1e-16_ohm_m2": 12.1, "resistivity_times_mean_free_path_along_worst_axis_1e-16_ohm_m2": 22.6, "spin_polarisation_of_current_percent": 33}, "structure": {"cell": {"a": 4.203, "b": 7.172, "c": 12.577}, "sites": [["Mg", "4g", 0, 0.2712, 0], ["Mg", "8l", 0, 0.2375, 0.329], ["Mn", "2b", 0, 0.5, 0.5], ["Pt", "2c", 0.5, 0.5, 0], ["Pt", "4i", 0, 0, 0.1526], ["Pt", "4j", 0.5, 0, 0.3258]], "relaxed_in": "r²SCAN", "starting_structure": "a calculated one from the Alexandria database"}, "ground_state": {"method": "r²SCAN", "program": "dft", "energy_above_hull_meV_per_atom": 33, "magnetic_order": "ferromagnetic"}, "notes_on_the_results": {"notes": ["The plasma frequency is 6.35 eV along b, 5.20 along a and 4.42 along c, with a root mean square of 5.38.", "The resistivity times λ is 12.1 × 10⁻¹⁶ Ω m² along b, 16.0 along a and 22.6 along c, with a harmonic mean of 15.8.", "The mean plasma frequency is 4.38 eV for the majority spin and 3.12 eV for the minority spin, which add in squares. In these sums the two spins have 0.10 and 0.14 states per eV and atom, with root-mean-square velocities of 10.8 and 6.55 × 10⁵ m/s. With one relaxation time, the current's spin polarisation is 33%, in favour of the majority spin."]}, "run_times": {"this_property": ["r²SCAN single point with band energies, 9 runs (12 atoms, 480 k-points, spin-polarised): from 20 s (bands at 77 k-points) to 45 s (bands at 320 k-points) on 16 vCPUs, summing to 5.1 min.", "BoltzTraP2, band interpolation and Boltzmann transport, 4 runs (12 atoms): from 17 s (10 bands, 77 irreducible k-points) to 31 s (11 bands, 1,272 irreducible k-points) on 4 vCPUs, summing to 88 s.", "Together these used 87 vCPU-minutes."]}}